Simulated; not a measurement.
{"formula": "Ni5SnO4(BO3)2", "space_group": "Pnma", "property": "magnetic ground state among collinear orders", "method": {"name": "r²SCAN+U (U = 2.4 eV on Ni)", "program": "dft", "known_error": "On oxides and halides with a U in our tests, it told rightly whether a magnet has a net moment or is an antiferromagnet in 158 of 184, missed measured ordered moments by 0.3 μB on average, and gave an order to 10 of 11 that really have none."}, "notes": ["The moments are spins alone, and a site's is that within a sphere whose radius is about 0.4 of its atom's shortest bond.", "A label such as Ni1 counts that element's sites, in the structure's order.", "The values with spin–orbit coupling rest on a further run, with no atom moved and the spins started along c. All the others leave it out.", "In our tests on oxides of divalent Mn or Ni, the gap in r²SCAN with a U was mostly too narrow, by up to 1.8 eV."], "caution": "Some of these results are doubtful; see the notes after them.", "values": {"magnetic_order": "antiferromagnetic", "kind_of_order_is_decided_in_this_method": true, "net_moment_μB_per_formula_unit": 0.0, "site_moments_μB": {"Ni1": [1.7, -1.7], "Ni2": [1.69, -1.69], "Ni3": [1.68, -1.68], "Ni4": [1.69, -1.69], "O1": [0.08, -0.08], "O2": [0.05, -0.05], "O4": [0.08, -0.08], "O5": [0.05, -0.05], "O6": [0.08, -0.08], "O7": [0.11, -0.11], "O8": [0.07, -0.07]}, "with_spin_orbit": {"sizes_of_spin_moments_μB": {"Ni": 1.69}}, "without_it_on_the_same_k_points": {"sizes_of_spin_moments_μB": {"Ni": 1.69}}, "list_of_orders": [{"order": "the ground state's order (spins opposed in all of the Ni2–Ni3 pairs at 2.72 Å, none of the Ni4–Ni4 pairs at 3.00 Å, none of the Ni1–Ni3 pairs at 3.05 Å, none of the Ni2–Ni4 pairs at 3.06 Å, none of the Ni3–Ni4 pairs at 3.38 Å and all of the Ni2–Ni3 pairs at 4.20 Å)", "energy_meV_per_magnetic_atom": -15.7}, {"order": "spins opposed in all of the Ni2–Ni3 pairs at 2.72 Å, none of the Ni4–Ni4 pairs at 3.00 Å, none of the Ni1–Ni3 pairs at 3.05 Å, none of the Ni2–Ni4 pairs at 3.06 Å, all of the Ni3–Ni4 pairs at 3.38 Å and all of the Ni2–Ni3 pairs at 4.20 Å", "energy_meV_per_magnetic_atom": -15.1}, {"order": "spins opposed in all of the Ni2–Ni3 pairs at 2.72 Å, none of the Ni4–Ni4 pairs at 3.00 Å, all of the Ni1–Ni3 pairs at 3.05 Å, none of the Ni2–Ni4 pairs at 3.06 Å, none of the Ni3–Ni4 pairs at 3.38 Å and all of the Ni2–Ni3 pairs at 4.20 Å", "energy_meV_per_magnetic_atom": -13.9}, {"order": "parallel spins", "energy_meV_per_magnetic_atom": 0}]}, "structure": {"cell": {"a": 9.315, "b": 6.114, "c": 12.294}, "sites": [["Ni", "4a", 0, 0, 0], ["Ni", "4c", 0.0091, 0.25, 0.499], ["Ni", "4c", 0.2601, 0.25, 0.386], ["Ni", "8d", 0.0024, 0.5046, 0.7176], ["Sn", "4c", 0.2404, 0.25, 0.8838], ["B", "4c", 0.2272, 0.25, 0.1423], ["B", "4c", 0.2773, 0.25, 0.6365], ["O", "4c", 0.1301, 0.25, 0.6411], ["O", "4c", 0.1505, 0.25, 0.0439], ["O", "4c", 0.151, 0.25, 0.2377], ["O", "4c", 0.3531, 0.25, 0.5409], ["O", "4c", 0.3535, 0.25, 0.7347], ["O", "4c", 0.3752, 0.25, 0.1409], ["O", "8d", 0.1045, 0.0006, 0.8568], ["O", "8d", 0.1114, 0.5101, 0.4221]], "relaxed_in": "r²SCAN+U (U = 2.4 eV on Ni)", "starting_structure": "a measured one from the Crystallography Open Database"}, "ground_state": {"method": "r²SCAN+U", "program": "dft", "energy_above_hull_meV_per_atom": 0}, "notes_on_the_results": {"notes": ["By their coarse meshes of k-points, the list's energies can be several meV off.", "Spins are opposed in all of the Ni2–Ni3 pairs at 2.72 Å and in none of the Ni4–Ni4 pairs at 3.00 Å. The pairs that O bridges at over 140° are Ni–O–Ni at 4.20 Å (164°), all opposed.", "This is the lowest state found from 85 collinear starts. The list's distances and energies, per Ni, are from rougher runs with fewer k-points, on the structure relaxed from parallel spins. With the full k-points, and relaxed only where that promised a gain, this state lies 15.7 meV per Ni below parallel spins. The list leaves out further states, from −13.4 up."]}}